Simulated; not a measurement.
{"formula": "Dy3NiGaS7", "space_group": "P6_3", "property": "lattice thermal conductivity", "of": {"temperature_K": 600}, "method": {"name": "the phonons' Boltzmann equation with three-phonon, four-phonon and isotope scattering but none by spins, and wave-like tunnelling between branches, on forces from r²SCAN", "program": "Our DFT code, phono3py 4.13 and FourPhonon 1.3, with our own scripts for the force constants", "known_error": "In our test of r²SCAN near 300 K on 7 crystals with such strongly damped phonons, it was typically a factor of 1.4 from the measured value, and mostly too low. None of those was a metal or a magnet, or held hydrogen."}, "notes": ["The crystal is taken as perfectly ordered, and any mixing of its elements on one kind of site, as in a solid solution, would usually lower the conductivity, and greatly if their masses differ widely.", "The conductivity is a mean over directions, for the perfect lattice as it is at 0 K, whether or not that survives to this temperature.", "The force constants were fitted to the forces in 58 randomly displaced supercells, with Born charges found by perturbation theory in our DFT code with PBEsol+U, on the crystal as relaxed in that, with a U of 6.2 eV on Ni.", "The forces are those of the antiferromagnetic state that was calculated, at 0 K. Heat that the spins carry is left out, and so is their scattering of phonons. That scattering would lower the lattice's part, above all where the spins are disordered. In our test at 300 K, MnF₂, MnO and MnTe, and NiO and Fe₂O₃ with a U, came out at 0.7 to 1.4 times their measured conductivities, but Cr₂O₃ at 3.4 times.", "The strongest bonds set the cubic forces' share, which says little of a loosely held atom.", "The carriers' medians are weighted by the heat that each mode carries, and that of the free path needn't be the product of the other two. These medians follow whichever modes still carry the heat, so more scattering can raise them.", "Branches are counted from the lowest at each wavevector.", "The phonons' mesh has 225 wavevectors, and a listed mode's share of the heat is that of all its equivalent wavevectors together. The modes nearest Γ also stand for the longer waves that the mesh misses, so their shares, and those of the lowest frequencies, depend on the mesh.", "Tunnelling between branches is in the conductivity, and is left out of the shares of the heat and of the medians.", "The 4f levels of Dy, which scatter phonons and hold heat in a real crystal, are left out.", "An element's sites are numbered in the order in which the structure lists them.", "The heat capacity and the diffusivity too are the vibrations' alone.", "Wavevectors q are in the reciprocal axes of the conventional cell.", "Our tests of these vibrations against measurement had no crystal with a partly filled 4f shell in the core.", "The remaining notes are on the crystal's structure and ground state.", "Dy is calculated as trivalent, with its 4f electrons held in the core, so their moment and levels are left out. Its PAW file is pslibrary's, regenerated with an added f projector that was set by agreement with VASP.", "r²SCAN can choose the wrong magnetic order, or give one to a crystal that really has none."], "caution": "Some of these results are doubtful; see the notes after them.", "values": {"conductivity_W_per_m_K": 0.96, "conductivity_by_axis_W_per_m_K": {"a": 0.79, "b": 0.79, "c": 1.3}, "isotopically_pure_conductivity_W_per_m_K": 0.96, "conductivity_in_100_nm_grains_W_per_m_K": 0.81, "conductivity_by_axis_within_one_100_nm_grain_W_per_m_K": {"a": 0.69, "b": 0.69, "c": 1.1}, "frequency_below_which_heat_is_carried_in_100_nm_grains_cm-1": {"50%": 39, "90%": 103}, "percent_of_heat_by_the_lowest_three_branches_in_100_nm_grains": 70, "lattice_thermal_diffusivity_mm2_per_s": 0.48, "isochoric_heat_capacity_MJ_per_m3_K": 2.0, "heat_carriers": {"median_free_path_nm": 16, "median_speed_km_per_s": 2.2, "median_lifetime_ps": 7.2, "percent_of_heat_capacity_that_carries_half_the_heat": 0.51}, "frequency_below_which_heat_is_carried_cm-1": {"50%": 35, "90%": 87}, "percent_of_heat_by_frequency_cm-1": {"0 to 40": 58, "40 to 60": 21, "60 to 80": 7, "80 to 100": 4, "100 to 120": 2, "120 to 140": 2, "over 140": 4}, "percent_of_heat_by_branch": {"1": 28, "2": 25, "3": 23, "4": 5, "5": 1, "6": 1, "7 to 72": 18}, "modes_that_carry_the_most_heat": [{"branch": 3, "at": "q = (0, 0, 1/9)", "equivalent_wavevectors": 2, "frequency_cm-1": 27, "speed_km_per_s": 4.4, "lifetime_ps": 31, "percent_of_heat": 9.4}, {"branch": 1, "at": "q = (1/5, 0, 1/9)", "equivalent_wavevectors": 12, "frequency_cm-1": 24, "speed_km_per_s": 2.2, "lifetime_ps": 16, "percent_of_heat": 7.6}, {"branch": 3, "at": "q = (1/5, 0, 0)", "equivalent_wavevectors": 6, "frequency_cm-1": 34, "speed_km_per_s": 3.5, "lifetime_ps": 8.2, "percent_of_heat": 6.1}, {"branch": 2, "at": "q = (1/5, 0, 0)", "equivalent_wavevectors": 6, "frequency_cm-1": 21, "speed_km_per_s": 2.5, "lifetime_ps": 14, "percent_of_heat": 5.9}, {"branch": 2, "at": "q = (1/5, 0, 1/9)", "equivalent_wavevectors": 12, "frequency_cm-1": 26, "speed_km_per_s": 2.4, "lifetime_ps": 9.7, "percent_of_heat": 5.5}, {"branch": 3, "at": "q = (1/5, 0, 1/9)", "equivalent_wavevectors": 12, "frequency_cm-1": 43, "speed_km_per_s": 3.1, "lifetime_ps": 5.2, "percent_of_heat": 5.1}, {"branch": 1, "at": "q = (1/5, 0, 0)", "equivalent_wavevectors": 6, "frequency_cm-1": 21, "speed_km_per_s": 2.4, "lifetime_ps": 14, "percent_of_heat": 5.0}, {"branch": 1, "at": "q = (1/5, 0, 2/9)", "equivalent_wavevectors": 12, "frequency_cm-1": 35, "speed_km_per_s": 2.3, "lifetime_ps": 8.1, "percent_of_heat": 3.3}], "heat_capacity_weighted_anharmonic_linewidth_percent_of_frequency": 4.7, "cubic_forces_at_classical_thermal_displacements_percent_of_harmonic": 26, "four_phonon_percent_of_heat_carrying_phonons_scattering": 10, "tunnelling_percent_of_conductivity": 25}, "structure": {"cell": {"a": 9.555, "c": 6.143}, "sites": [["Dy", "6c", 0.1564, 0.3763, 0], ["Ni", "2a", 0, 0, 0.3331], ["Ga", "2b", "1/3", "2/3", 0.4264], ["S", "2b", "1/3", "2/3", 0.7913], ["S", "6c", 0.0875, 0.5666, 0.2691], ["S", "6c", 0.1014, 0.2322, 0.5937]], "relaxed_in": "r²SCAN", "starting_structure": "a calculated one from the Materials Project"}, "ground_state": {"method": "r²SCAN", "program": "our DFT code", "energy_above_hull_meV_per_atom": 1, "magnetic_order_without_4f_moments": "antiferromagnetic"}, "notes_on_the_results": {"notes": ["The conductivity would be 9% higher without four-phonon scattering, and unchanged in the relaxation-time approximation.", "Our own correction for the longest sound waves, which phono3py's mesh samples poorly, gives 14% of the conductivity.", "The grains' walls are taken to scatter every phonon. The conductivity in grains includes 0.24 W/(m K) of tunnelling, which was calculated again with the walls' scattering added to the modes' widths. The values by axis within one grain include tunnelling.", "Tunnelling isn't calculated again for the mean values without four-phonon scattering and with one isotope of each element, but is held at 0.24 W/(m K).", "By the fitted force constants, the lowest optical mode at Γ is 46 cm⁻¹, moving the atoms mostly perpendicular to c, with 89% of its kinetic energy on Dy and 11% on S; and the lowest mode of the waves that double the cell, at M, is 40 cm⁻¹, moving the atoms mostly perpendicular to c, with 75% of its kinetic energy on Dy and 17% on S (11% on S2). Under 40 cm⁻¹ the fit can be off by tens of cm⁻¹, and can hide a weak instability. A mode can be low because its atoms are heavy, so these shares needn't show which atom is held most loosely.", "At 600 K its phonons are strongly damped. Heat then also shifts their frequencies, which is left out, and can change the value by a third or more.", "A separate calculation of its harmonic spectrum, by frozen waves, found no imaginary mode at its own wavevectors.", "The remaining notes are on the crystal's structure and ground state.", "Without a U, the gap in r²SCAN of a compound with moments on an open d shell can be several times too narrow."]}, "run_times": {"this_property": ["Drawing of randomly displaced supercells: 2 s on 4 vCPUs (AMD EPYC).", "Our DFT code, r²SCAN single point, 62 runs (spin-polarised): from 22 s (72 atoms, 3 k-points) to 3.9 min (120 atoms, 12 k-points) on 16 vCPUs (AMD EPYC), summing to 51 min.", "Our DFT code, PBEsol+U single point (24 atoms, 36 k-points, spin-polarised): 98 s on 4 vCPUs (AMD EPYC).", "Our DFT code, PBEsol+U single point (24 atoms, 96 k-points, spin-polarised): 28 s on 16 vCPUs (AMD EPYC).", "Our DFT code, PBEsol+U relaxation (24 atoms, 36 k-points, spin-polarised, 7 steps): 2.6 min on 16 vCPUs (AMD EPYC).", "Our DFT code, PBEsol+U single point with band energies, 3 runs (24 atoms, 96 k-points, spin-polarised): from 55 s (bands at 9 k-points) to 84 s (bands at 59 k-points) on 16 vCPUs (AMD EPYC), summing to 3.7 min.", "Our DFT code, PBEsol+U DFPT permittivity and Born charges with their ground state (24 atoms, 45 k-points, 288-point k-mesh for the field's response in a reduced basis, spin-polarised): 9.8 min on 32 vCPUs (Intel Xeon).", "phono3py and FourPhonon, phonon Boltzmann transport with three-phonon scattering and randomly sampled four-phonon processes, after a fit of force constants to given forces (24 atoms, 225 three-phonon q-points): 3.4 min on 16 vCPUs (AMD EPYC).", "Together these used 22 vCPU-hours."]}}